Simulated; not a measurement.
{"formula": "CsF", "space_group": "Fm-3m", "property": "the cohesive energy", "method": {"name": "diffusion Monte Carlo on cohesion, starting from the crystal as relaxed in r²SCAN", "program": "QMCPACK 4.4.0; Quantum ESPRESSO 7.5", "as_run": ["QMCPACK calculated the energy by diffusion Monte Carlo, with the nodes of LDA's orbitals, for the structure that r²SCAN relaxed, and moved no atom."], "by_quantity": ["cohesive energy: diffusion Monte Carlo"], "in_general": "Fixed-node diffusion Monte Carlo on LDA's orbitals with ccECP pseudopotentials, extrapolated from two supercells and two time steps, without vibrations or spin–orbit coupling. In our tests this set-up missed twelve simple crystals' measurements without zero-point energy (Goldzak et al., 2022) by 0.05 eV per atom on average and 0.12 at most. r²SCAN's average was 0.06. This set-up missed some compounds of Ti or later groups' metals by up to 0.8. Quantum ESPRESSO gives the crystal's orbitals and size corrections, and QMCPACK its energy. The free atoms are QMCPACK's on PySCF's orbitals, or PySCF's alone for H, Li, Be, Na and Mg. Our own scripts extrapolate the energies.", "caveats": ["The error is that of the walks' statistics and of the extrapolation from two supercells to an endless crystal, with an allowance for the fixed nodes and the pseudopotentials. That allowance, 0.06 eV per atom, mostly cancels between two forms of one formula. But a run scatters by about 0.02, or about its statistical error where that is larger, and such scatter doesn't cancel."]}, "notes": ["QMCPACK calculated the energy by diffusion Monte Carlo, with the nodes of LDA's orbitals, for the structure that r²SCAN relaxed, and moved no atom.", "The error is that of the walks' statistics and of the extrapolation from two supercells to an endless crystal, with an allowance for the fixed nodes and the pseudopotentials. That allowance, 0.06 eV per atom, mostly cancels between two forms of one formula. But a run scatters by about 0.02, or about its statistical error where that is larger, and such scatter doesn't cancel. The statistical error is a chosen aim, which longer walks would lower."], "values": {"cohesive_energy_by_diffusion_Monte_Carlo_in_eV_per_atom": 3.64, "correction_by_diffusion_Monte_Carlo_to_the_cohesive_energy_in_eV_per_atom": 0}, "structure": {"cell": {"a": 6.012}, "sites": [["Cs", "4a", 0, 0, 0], ["F", "4b", 0.5, 0.5, 0.5]], "relaxed_in": "r²SCAN", "starting_structure": "a measured one from the Crystallography Open Database"}, "notes_on_the_results": {"notes": ["Cohesive energy by diffusion Monte Carlo: 3.64 ± 0.08 eV per atom, from free atoms with the same pseudopotentials, without zero-point motion.", "r²SCAN itself gives 3.64 eV per atom, so the correction by diffusion Monte Carlo is 0.00 ± 0.08.", "The walks were in supercells of 8 and 32 atoms at a time step of 0.025 Ha⁻¹, and in the smaller at 0.05 too. Their cohesive energies were first corrected in LDA, by +0.002 and −0.003 eV per atom for their k-points, and by −0.684 and −0.171 for their size, after Kwee, Zhang and Krakauer (2008). The extrapolation to an endless crystal then changes the larger's by +0.042, and that to no time step by −0.087. The walks' statistics alone give an error of 0.021."], "on_the_method": {"uncertainty_of_the_calculation": {"cohesive energy": "0.08 eV per atom"}}}, "run_times": {"this_calculation": ["Quantum ESPRESSO, LDA ground states without and with the KZK finite-size correction (2 atoms, 6×6×6 k-mesh, 480 Ry cutoff): 34 s on 16 vCPUs (Intel Xeon)."]}}